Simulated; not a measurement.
{"formula": "BaMn2Sb2", "space_group": "I4/mmm", "property": "sound speeds, the Debye temperature, and rough estimates of the thermal conductivity", "method": {"name": "Christoffel's equation for sound, starting from the crystal as relaxed in PBE", "program": "dft", "run_in": "PBE", "by_quantity": ["Debye temperature, longitudinal speed of sound, transverse speed of sound: PBE, from the elastic constants"], "in_general": "The elastic constants, from strained cells in the ground state's own method, give the speeds and the Debye temperature. Cahill's model gives the conductivity of a glass, and Slack's formula a rough one for the crystal, with no scattering calculated and the anharmonicity guessed from Poisson's ratio. In our test on 51 measured crystals, with r²SCAN's elastic constants, Slack's was typically off by a factor of 2.6, either way. The ground state's own program gives the stresses. Our own scripts fit the elastic constants to them, and apply the published formulas."}, "values": {"longitudinal_sound_speed_of_a_polycrystal_in_km/s": 3.29, "shear_sound_speed_of_a_polycrystal_in_km/s": 1.81, "Debye_mean_of_the_sound_speeds_in_km/s": 2.0, "highest_sound_speed_in_any_direction_in_km/s": 3.56, "lowest_sound_speed_in_any_direction_in_km/s": 1.52, "acoustic_impedance_of_a_polycrystal_in_MRayl": 19.8, "Debye_temperature_from_the_elastic_constants_in_K": 198, "least_lattice_thermal_conductivity_at_300_K_by_Cahill's_model_in_W/(m_K)": 0.41, "lattice_thermal_conductivity_at_300_K_by_Slack's_formula_in_W/(m_K)": 2.9}, "structure": {"cell": {"a": 4.381, "c": 14.12}, "sites": [["Ba", "2a", 0, 0, 0], ["Mn", "4d", 0, 0.5, 0.25], ["Sb", "4e", 0, 0, 0.3628]], "relaxed_in": "PBE", "starting_structure": "a calculated one from the Materials Project"}, "notes_on_the_results": {"notes": ["Sound, from the elastic constants by the DFT code's PBE: in a polycrystal 3.29 km/s lengthwise and 1.81 in shear, from a bulk modulus of 38.9 GPa, a shear modulus of 19.6 GPa and a density of 6.01 g/cm³. Its acoustic impedance is 19.8 MRayl.", "The three waves' speeds in km/s are 3.56, 1.87 and 1.80 along a; 2.86, 1.80 and 1.80 along c. Over all directions they range from 1.52 to 3.56.", "Debye temperature: 198 K, from a mean speed of 2.00 km/s, which is over the single crystal's directions and weights the slowest waves most.", "Cahill's model gives 0.41 W/(m K) at 300 K for the conductivity that its lattice would have as a glass, which is roughly the least that it could have.", "Slack's formula gives 2.9 W/(m K) at 300 K, for 5 atoms in the primitive cell and a Grüneisen parameter of 1.68, which is only guessed from Poisson's ratio, 0.28. No scattering of phonons was calculated."]}, "run_times": {"this_calculation": ["PBE relaxation in a fixed cell for the elastic constants, 5 runs (5 atoms, 16×16×16 k-mesh, spin-polarised): from 46 s (1 step) to 8.5 min (4 steps) on 16 vCPUs, summing to 21 min."]}}